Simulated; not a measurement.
{"formula": "KF", "space_group": "Fm-3m", "property": "the optical frequencies, with the atoms that move in each", "method": {"name": "lattice dynamics at Γ, starting from the crystal as relaxed in LAK", "program": "VASP 6.6.1", "run_in": "LAK", "as_run": ["VASP calculated the vibrations at Γ from displacements in LAK, for the relaxed crystal."], "in_general": "The harmonic frequencies at the zone centre of the primitive cell are calculated in the ground state's own method and magnetic order, for a metal or an insulator. They leave out the longitudinal shift, anharmonicity and the rest of the zone, so they can't show that a crystal is stable. Against 15 or more crystals' measurements, r²SCAN's and HSE06's highest frequency was typically 2 or 3% off, more if soft. Our DFT code gives the force constants, or VASP the forces on displaced atoms, from which our own scripts take them. The scripts impose the crystal's symmetry and the acoustic sum rule, and find the modes."}, "notes": ["VASP calculated the vibrations at Γ from displacements in LAK, for the relaxed crystal."], "structure": {"cell": {"a": 5.276}, "sites": [["K", "4a", 0, 0, 0], ["F", "4b", 0.5, 0.5, 0.5]], "relaxed_in": "LAK", "starting_structure": "a measured one from the Crystallography Open Database"}, "values": {"lowest_optical_vibration_at_Γ_in_cm⁻¹": 216, "highest_vibration_at_Γ_without_the_longitudinal_shift_in_cm⁻¹": 216}, "notes_on_the_results": {"notes": ["Optical vibrations at Γ in cm⁻¹: 216 (×3). Its kinetic energy is 67% F and 33% K. In a polar crystal these are the transverse frequencies.", "Each element's frequency in cm⁻¹, if one of its atoms moved in every primitive cell, all in step, with the other atoms held, as a root mean square over sites and directions: K 123 and F 177. That leaves out the forces between an atom and its own copies, the nearest 3.7 Å away, so an atom that moved alone could be far faster. The root mean square of all the frequencies at Γ, with the three acoustic ones as zero, is 153 cm⁻¹."]}, "run_times": {"this_calculation": ["VASP, LAK forces in one displaced cell for Γ phonons, 2 runs (2 atoms, 6×6×6 k-mesh): 16 to 36 s each on 16 vCPUs (AMD EPYC)."]}}